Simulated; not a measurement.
{"formula": "MnAl0.25Ga0.75", "space_group": "P4/mmm", "property": "random alloy", "of": {"alloy": "MnAl1-xGax", "x": 0.75}, "method": {"name": "r²SCAN on a special quasirandom cell of 56 atoms, at 0 K and without the entropy of mixing", "program": "The DFT code, and icet 4.0 for the arrangement", "known_error": "We have no test on such alloys, and in our tests on eight alloys of two metals, the mixing energy missed the measured or fitted one by 17 meV per atom on average, and by 48 in Cu–Au."}, "notes": ["The cell's spins were started in the antiferromagnetic order that was found for MnGa. No other start was tried, so a lower state may exist, and a real alloy's spins may be disordered. The mixing energy is taken from each end member's own lowest state, which for MnAl is antiferromagnetic.", "In our tests on metals, r²SCAN made strong magnets' moments 14% too large on average, and gave moments to many that have no magnetic order, which can also shift a mixing energy.", "The distances are means over each shared site's 12 nearest atoms.", "The formation energy is relative to antiferromagnetic δ-Mn (lower in r²SCAN than its usual form), fcc Al and α-Ga."], "structure": {"cell": {"a": 2.777, "c": 3.647}, "sites": [["Mn", "1a", 0, 0, 0], [{"Al": 0.25, "Ga": 0.75}, "1d", 0.5, 0.5, 0.5]], "relaxed_in": "r²SCAN", "starting_structure": "one between the relaxed MnAl and MnGa, both begun in the structure of MnAl, which is a calculated one from the Materials Project"}, "values": {"mixing_energy_meV_per_atom": -1.5, "interaction_parameter_eV_per_shared_site": -0.016, "formation_energy_eV_per_atom": -0.259, "net_spin_moment_μB_per_atom": 0.0, "mean_sizes_of_spin_moments_in_atomic_spheres_μB": {"Mn": 3.37}, "density_g_per_cm3": 6.73, "volume_Å3_per_atom": 14.06, "volume_above_vegards_law_percent": 0.0, "mean_nearest_neighbour_distances_Å": {"Mn–Al": 2.68, "Mn–Ga": 2.68, "Al–Al": 2.76, "Al–Ga": 2.76, "Ga–Ga": 2.79}}, "ground_state": {"method": "r²SCAN", "program": "dft", "energy_above_hull_meV_per_atom": 0}, "notes_on_the_results": {"notes": ["The mixing energy takes the end members on the cell's own k-points, and would be −1.5 meV per atom with them on their usual meshes. In our tests on small cells of metals, the k-points left errors of up to 4 meV per atom in the mixing energy.", "The structure is the supercell's average, in MnAl's symmetry, and the atoms lie up to 0.03 Å from its sites. A learned potential took the relaxation's first steps, and DFT finished it."]}, "run_times": {"this_property": ["r²SCAN single point, 12 runs: from 3 s (2 atoms, 2,592 k-points, light settings) to 16 s (8 atoms, 648 k-points, spin-polarised, light settings) on 4 vCPUs, summing to 87 s.", "r²SCAN relaxation, 6 runs (spin-polarised): from 5 s (4 atoms, 9×9×9 k-mesh, 4 steps) to 25 s (4 atoms, 800 k-points, 13 steps) on 4 vCPUs, summing to 86 s.", "r²SCAN single point (4 atoms, 1,600 k-points, spin-polarised, light settings): 16 s on 4 vCPUs (Intel Xeon Platinum 8175M).", "r²SCAN single point with band energies (4 atoms, 3,888 k-points, bands at 355 k-points, spin-polarised): 25 s on 4 vCPUs (Intel Xeon 6975P-C).", "The learned potential PET-OMat, first guess at the structure, which DFT may not use (2 atoms): 11 s on 4 vCPUs (Intel Xeon).", "r²SCAN single point, 15 runs: from 4 s (4 atoms, 1,352 k-points, spin-polarised, light settings) to 53 s (4 atoms, 2,100 k-points, spin-polarised) on 4 vCPUs (AMD EPYC), summing to 3.1 min.", "r²SCAN single point, 3 runs (spin-polarised): from 6 s (8 atoms, 700 k-points, light settings) to 6.2 min (56 atoms, 150 k-points) on 16 vCPUs (AMD EPYC), summing to 6.3 min.", "r²SCAN relaxation, 4 runs (spin-polarised): from 13 s (4 atoms, 726 k-points, 6 steps) to 18 s (2 atoms, 3,240 k-points, 5 steps) on 4 vCPUs (AMD EPYC), summing to 61 s.", "r²SCAN relaxation, 3 runs (spin-polarised): from 7 s (4 atoms, 3,888 k-points, 4 steps) to 4.4 min (56 atoms, 4×4×4 k-mesh, 4 steps) on 16 vCPUs (AMD EPYC), summing to 4.7 min.", "r²SCAN single point with band energies (4 atoms, 3,888 k-points, bands at 333 k-points, spin-polarised): 9 s on 16 vCPUs (AMD EPYC).", "The learned potential PET-OMat, relaxations of the shaken end members, with the choice of their supercell (56 atoms): 12 s on 4 vCPUs (Intel Xeon).", "icet and the learned potential PET-OMat, search for a special quasirandom structure, and its relaxation to start DFT from (56 atoms): 20 s on 4 vCPUs (Intel Xeon).", "Together these used 3.5 vCPU-hours.", "Its runs, timed or not, include those on its pure end members."]}}